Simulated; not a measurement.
{"formula": "CaZn2Al", "space_group": "Cmcm", "property": "orbital make-up of the electronic states", "method": {"name": "r²SCAN, with Löwdin's projections of the states", "program": "our DFT code", "known_error": "In our tests on 61 crystals, our DFT code and VASP agreed within 0.05 eV on a centre and 1 point on a share nine times in ten, but another choice of orbitals often changes a share by 10 to 60% of itself, and typically moves a centre by 0.1 eV, or by 0.3 for an early metal's d and 0.7 for a metal's p."}, "notes": ["Our DFT code projects the states on free atoms' orbitals, made orthogonal by Löwdin's method, and our own script averages over energy, so counts and shares are approximate.", "A shell's centre is the mean energy of the middle 80% of its filled states, over all its element's atoms, and its marks are the means around their 10% and 90% points. Its count includes its share of the bonds, so a formally empty shell has one too.", "In our tests against measurement (in arXiv:1505.05245 and arXiv:2007.11150), r²SCAN put the d states of Zn and Cd 1.6 to 3.2 eV too high.", "Energies are from the Fermi level, and states are counted down to −17 eV. A shell may have gaps between its marks, so its centre is a mean and needn't be a level. Weight in a distant band can pull a mark far out, and the centre too.", "Densities of states are of both spins, and are converged to about 5%, except beside narrow peaks and in dips. Those at the Fermi level are averaged over about 0.1 eV, so beside a steep edge they take in its tail.", "The rest of the states lies in shells that aren't named, such as most elements' outer s, or in no orbital, as between the atoms. Most metals' empty p shells aren't projected on, so their neighbours' counts and shares take in part of that weight.", "The empty d shell of Ca is projected on for the shares, and not for the counts.", "The d shell of Ca is wide enough to take in part of the neighbours' states, so its weight at the Fermi level can be too high."], "structure": {"cell": {"a": 4.408, "b": 10.55, "c": 6.652}, "sites": [["Ca", "4c", 0, 0.0841, 0.25], ["Zn", "8f", 0, 0.3777, 0.0602], ["Al", "4c", 0, 0.7911, 0.25]], "relaxed_in": "r²SCAN", "starting_structure": "a calculated one from the Alexandria database"}, "values": {"filled_shells": {"Zn 3d": {"electrons_per_atom": 10.0, "centre_eV": -7.32, "lower_mark_eV": -7.7, "upper_mark_eV": -7.0}, "Al 3p": {"electrons_per_atom": 3.5, "centre_eV": -2.21, "lower_mark_eV": -6.2, "upper_mark_eV": -0.4}}, "states_at_the_fermi_level_per_eV_per_atom": 0.35, "mean_states_per_eV_per_atom_in_ranges_from_the_fermi_level": {"−1.5 to 0 eV": 0.49, "−0.3 to 0 eV": 0.44, "0 to 0.3 eV": 0.28, "0 to 1.5 eV": 0.28}, "shares_at_the_fermi_level_percent": {"Al 3p": 40, "Ca 3d": 31, "Zn 3d": 1, "the rest": 28}, "states_at_the_fermi_level_per_eV_per_atom_of_its_element": {"Ca 3d": 0.44, "Zn 3d": 0.01, "Al 3p": 0.56}}, "ground_state": {"method": "r²SCAN", "program": "our DFT code", "energy_above_hull_meV_per_atom": 39, "magnetic_order": "none"}, "notes_on_the_results": {"notes": ["Within 1.5 eV of the Fermi level the density of states, per eV and atom and averaged over about 0.1 eV, is highest (0.56) at −0.50 eV. It stays above half of that from −1.63 to +0.13 eV, which reaches beyond those 1.5 eV. Within 1.5 eV of the Fermi level it is lowest (0.20) at +0.45 eV."]}, "run_times": {"this_property": ["Our DFT code, r²SCAN single point with density of states, 2 runs (8 atoms, 486 k-points, 2,560-point k-mesh for the density of states): 19 s each on 16 vCPUs (AMD EPYC).", "Of these, the runs added for the analysis of the shells (methods run: r²SCAN) used 5.1 vCPU-minutes.", "Of these, the runs added for the analysis of the Fermi level (methods run: r²SCAN) used 5.1 vCPU-minutes.", "A calculation may also rest on runs that weren't added for it."]}}